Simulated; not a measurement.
{"formula": "TiNiZnIn", "space_group": "F-43m", "property": "orbital make-up of the electronic states", "method": {"name": "r²SCAN, with Löwdin's projections of the states", "program": "our DFT code", "known_error": "In our tests on 61 crystals, our DFT code and VASP agreed within 0.05 eV on a centre and 1 point on a share nine times in ten, but another choice of orbitals often changes a share by 10 to 60% of itself, and typically moves a centre by 0.1 eV, or by 0.3 for an early metal's d and 0.7 for a metal's p."}, "notes": ["Our DFT code projects the states on free atoms' orbitals, made orthogonal by Löwdin's method, and our own script averages over energy, so counts and shares are approximate.", "A shell's centre is the mean energy of the middle 80% of its filled states, over all its element's atoms, and its marks are the means around their 10% and 90% points. Its count includes its share of the bonds, so a formally empty shell has one too.", "In our tests against measurement (in arXiv:1505.05245 and arXiv:2007.11150), r²SCAN put the d states of Zn and Cd 1.6 to 3.2 eV too high.", "Energies are from the Fermi level, and states are counted down to −12 eV, or −17 for Ti 3d, Zn 3d, In 5s and In 5p. A shell may have gaps between its marks, so its centre is a mean and needn't be a level. Weight in a distant band can pull a mark far out, and the centre too.", "Densities of states are of both spins, and are converged to about 5%, except beside narrow peaks and in dips. Those at the Fermi level are averaged over about 0.1 eV, so beside a steep edge they take in its tail.", "The rest of the states lies in shells that aren't named, such as most elements' outer s, or in no orbital, as between the atoms. Most metals' empty p shells aren't projected on, so their neighbours' counts and shares take in part of that weight.", "These states are calculated without spin–orbit coupling, which would split In 5p."], "structure": {"cell": {"a": 6.217}, "sites": [["Ti", "4a", 0, 0, 0], ["Ni", "4c", 0.25, 0.25, 0.25], ["Zn", "4d", 0.75, 0.75, 0.75], ["In", "4b", 0.5, 0.5, 0.5]], "relaxed_in": "r²SCAN", "starting_structure": "a calculated one from the Open Quantum Materials Database"}, "values": {"filled_shells": {"Ti 3d": {"electrons_per_atom": 3.1, "centre_eV": -2.12, "lower_mark_eV": -5.2, "upper_mark_eV": -0.5}, "Ni 3d": {"electrons_per_atom": 8.9, "centre_eV": -2.22, "lower_mark_eV": -3.3, "upper_mark_eV": -1.3}, "Zn 3d": {"electrons_per_atom": 9.9, "centre_eV": -8.26, "lower_mark_eV": -8.5, "upper_mark_eV": -8.0}, "In 5s": {"electrons_per_atom": 1.3, "centre_eV": -7.36, "lower_mark_eV": -9.5, "upper_mark_eV": -3.8}, "In 5p": {"electrons_per_atom": 3.1, "centre_eV": -3.88, "lower_mark_eV": -7.4, "upper_mark_eV": -1.3}}, "states_at_the_fermi_level_per_eV_per_atom": 0.49, "mean_states_per_eV_per_atom_in_ranges_from_the_fermi_level": {"−1.5 to 0 eV": 0.52, "−0.3 to 0 eV": 0.37, "0 to 0.3 eV": 0.59, "0 to 1.5 eV": 0.95}, "shares_at_the_fermi_level_percent": {"Ti 3d": 53, "Ni 3d": 24, "In 5p": 9, "In 5s": 1, "the rest": 12}, "states_at_the_fermi_level_per_eV_per_atom_of_its_element": {"Ti 3d": 1.04, "Ni 3d": 0.47, "Zn 3d": 0.008, "In 5s": 0.015, "In 5p": 0.17}}, "ground_state": {"method": "r²SCAN", "program": "our DFT code", "energy_above_hull_meV_per_atom": 100, "magnetic_order": "none"}, "notes_on_the_results": {"notes": ["Within 1.5 eV of the Fermi level the density of states, per eV and atom and averaged over about 0.1 eV, is highest (2.79) at +0.75 eV. It stays above half of that from +0.63 to +0.88 eV. Within 1.5 eV of the Fermi level it is lowest (0.21) at −0.60 eV."]}, "run_times": {"this_property": ["Our DFT code, r²SCAN single point with density of states (4 atoms, 10×10×10 k-mesh, 18×18×18 k-mesh for the density of states): 26 s on 4 vCPUs (Intel Xeon)."]}}